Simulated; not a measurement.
{"formula": "BaPdSn2", "space_group": "R-3m", "property": "Bader charges", "method": {"name": "r²SCAN, with Bader's analysis of the density", "program": "our DFT code", "known_error": "In our tests on over 100 crystals, our DFT code's and VASP's mean charges of an element differed by 0.01 e in the median, and by about 0.3 e at most, in perchlorates, where our DFT code's match a calculation with all the electrons."}, "notes": ["A Bader charge is not an oxidation state: in a salt it's usually smaller, and in an alloy it also counts how the atoms share the space.", "Our own script averages the atoms' charges, and gives any maximum of the density on a bond between two like atoms of a non-metal or metalloid to those atoms.", "Electrons between the atoms, as in an electride, count as an atom's unless the density has a maximum there.", "The values leave out spin–orbit coupling."], "structure": {"cell": {"a": 4.579, "c": 19.005}, "sites": [["Ba", "3a", 0, 0, 0], ["Pd", "3b", 0, 0, 0.5], ["Sn", "6c", 0, 0, 0.211]], "relaxed_in": "r²SCAN", "starting_structure": "a calculated one from the Alexandria database"}, "values": {"mean_charges_e": {"Ba": 1.24, "Pd": -0.83, "Sn": -0.2}, "mean_basin_volumes_Å3": {"Ba": 29.9, "Pd": 25.1, "Sn": 30.0}}, "ground_state": {"method": "r²SCAN", "program": "our DFT code", "energy_above_hull_meV_per_atom": 11, "magnetic_order": "none"}, "notes_on_the_results": {"notes": ["The remaining notes are on the crystal's structure and ground state.", "The crystal lies 11 meV per atom above another structure of this formula, one built by analogy with a form of CaPdSn₂, in space group Cmcm."]}, "run_times": {"this_property": ["Our DFT code, r²SCAN single point with Bader charges (4 atoms, 2,048 k-points): 11 s on 4 vCPUs (AMD EPYC)."]}}